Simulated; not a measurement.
{"formula": "SrO", "space_group": "Fm-3m", "property": "the optical frequencies, with the atoms that move in each", "method": {"name": "lattice dynamics at Γ, starting from the crystal as relaxed in vdW-DF2", "program": "VASP 6.6.1", "run_in": "vdW-DF2", "as_run": ["VASP calculated the vibrations at Γ from displacements in vdW-DF2, for the relaxed crystal."], "in_general": "The harmonic frequencies at the zone centre of the primitive cell are calculated in the ground state's own method and magnetic order, for a metal or an insulator. They leave out the longitudinal shift, anharmonicity and the rest of the zone, so they can't show that a crystal is stable. Against 15 or more crystals' measurements, r²SCAN's and HSE06's highest frequency was typically 2 or 3% off, more if soft. Our DFT code gives the force constants, or VASP the forces on displaced atoms, from which our own scripts take them. The scripts impose the crystal's symmetry and the acoustic sum rule, and find the modes."}, "notes": ["VASP calculated the vibrations at Γ from displacements in vdW-DF2, for the relaxed crystal."], "structure": {"cell": {"a": 5.267}, "sites": [["Sr", "4a", 0, 0, 0], ["O", "4b", 0.5, 0.5, 0.5]], "relaxed_in": "vdW-DF2", "starting_structure": "a measured one from the Crystallography Open Database"}, "values": {"lowest_optical_vibration_at_Γ_in_cm⁻¹": 203, "highest_vibration_at_Γ_without_the_longitudinal_shift_in_cm⁻¹": 203}, "notes_on_the_results": {"notes": ["Optical vibrations at Γ in cm⁻¹: 203 (×3). Its kinetic energy is 85% O and 15% Sr. In a polar crystal these are the transverse frequencies.", "Each element's frequency in cm⁻¹, if one of its atoms moved in every primitive cell, all in step, with the other atoms held, as a root mean square over sites and directions: Sr 80 and O 186. That leaves out the forces between an atom and its own copies, the nearest 3.7 Å away, so an atom that moved alone could be far faster. The root mean square of all the frequencies at Γ, with the three acoustic ones as zero, is 143 cm⁻¹."]}, "run_times": {"this_calculation": ["VASP, vdW-DF2 forces in one displaced cell for Γ phonons, 2 runs (2 atoms, 6×6×6 k-mesh): 21 to 35 s each on 16 vCPUs (AMD EPYC)."]}}